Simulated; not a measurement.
{"formula": "C6H4Ag2N8", "space_group": "Pna2_1", "property": "orbital make-up of the electronic states", "method": {"name": "r²SCAN+rVV10, with Löwdin's projections of the states", "program": "our DFT code", "known_error": "In our tests on 61 crystals, our DFT code and VASP agreed within 0.05 eV on a centre and 1 point on a share nine times in ten, but another choice of orbitals often changes a share by 10 to 60% of itself, and typically moves a centre by 0.1 eV, or by 0.3 for an early metal's d and 0.7 for a metal's p."}, "notes": ["Our DFT code projects the states on free atoms' orbitals, made orthogonal by Löwdin's method, and our own script averages over energy, so counts and shares are approximate.", "A shell's centre is the mean energy of the middle 80% of its filled states, over all its element's atoms, and its marks are the means around their 10% and 90% points. Its count includes its share of the bonds, so a formally empty shell has one too.", "Energies are from the valence-band top, and states are counted down to −12 eV. A shell may have gaps between its marks, so its centre is a mean and needn't be a level. Weight in a distant band can pull a mark far out, and the centre too.", "The shares of the highest filled and the lowest empty state are means over any states that are degenerate with them. Those within 0.3 eV can differ, since a flatter band nearby can outweigh that state.", "The rest of the states lies in shells that aren't named, such as most elements' outer s, or in no orbital, as between the atoms. Most metals' empty p shells aren't projected on, so their neighbours' counts and shares take in part of that weight.", "The remaining notes are on the crystal's structure and ground state.", "r²SCAN makes azides too stable beside N₂. So an azide can seem stable though the real one would release energy by giving off N₂.", "The gap in r²SCAN+rVV10 is typically 20 to 30% too narrow, by our tests."], "caution": "Some of these results are doubtful; see the notes after them.", "values": {"filled_shells": {"Ag 4d": {"electrons_per_atom": 9.8, "centre_eV": -2.38, "lower_mark_eV": -4.1, "upper_mark_eV": -1.0}, "C 2p": {"electrons_per_atom": 2.5, "centre_eV": -5.8, "lower_mark_eV": -9.8, "upper_mark_eV": -2.2}, "N 2p": {"electrons_per_atom": 3.2, "centre_eV": -5.11, "lower_mark_eV": -8.9, "upper_mark_eV": -1.1}, "H 1s": {"electrons_per_atom": 0.7, "centre_eV": -6.78, "lower_mark_eV": -10.4, "upper_mark_eV": -4.2}}, "shares_within_0.3_eV_of_the_valence_band_top_percent": {"N 2p": 55, "Ag 4d": 36, "C 2p": 1, "the rest": 7}, "shares_within_0.3_eV_of_the_conduction_band_bottom_percent": {"C 2p": 54, "N 2p": 41, "Ag 4d": 1, "the rest": 4}, "shares_of_the_highest_filled_state_percent": {"N 2p": 75, "Ag 4d": 23, "the rest": 1}, "shares_of_the_lowest_empty_state_percent": {"C 2p": 52, "N 2p": 41, "Ag 4d": 1, "the rest": 5}}, "structure": {"cell": {"a": 12.65, "b": 3.493, "c": 19.871}, "sites": [["Ag", "4a", 0.1447, 0.1579, 0], ["Ag", "4a", 0.15, 0.7929, 0.3896], ["C", "4a", 0.1386, 0.6438, 0.6753], ["C", "4a", 0.1427, 0.3927, 0.7907], ["C", "4a", 0.1543, 0.9729, 0.1542], ["C", "4a", 0.1883, 0.7113, 0.6145], ["C", "4a", 0.1969, 0.9052, 0.2173], ["C", "4a", 0.1964, 0.4846, 0.7281], ["N", "4a", 0.0079, 0.6694, 0.0359], ["N", "4a", 0.0194, 0.2742, 0.8595], ["N", "4a", 0.0374, 0.3787, 0.7966], ["N", "4a", 0.0693, 0.305, 0.5036], ["N", "4a", 0.1101, 0.2265, 0.8917], ["N", "4a", 0.1491, 0.2803, 0.4725], ["N", "4a", 0.1889, 0.2986, 0.8491], ["N", "4a", 0.2103, 0.1219, 0.1032], ["H", "4a", 0.0558, 0.7122, 0.6817], ["H", "4a", 0.0734, 0.8957, 0.1426], ["H", "4a", 0.1461, 0.8384, 0.573], ["H", "4a", 0.1472, 0.7795, 0.2559]], "relaxed_in": "r²SCAN+rVV10", "starting_structure": "a measured one from the Crystallography Open Database"}, "ground_state": {"method": "r²SCAN+rVV10", "program": "our DFT code", "energy_above_hull_meV_per_atom": 359, "magnetic_order": "none"}, "notes_on_the_results": {"notes": ["What a shell has below the lowest energy that is counted, as in the 2s bands of N, O and F, is left out, so its count can be short. That limit may run through a band here, so the marks and centres of H 1s may depend on it.", "The remaining notes are on the crystal's structure and ground state.", "Its volume ends 5% smaller than in the measured structure from which it began."]}, "run_times": {"this_property": ["Our DFT code, r²SCAN+rVV10 single point with density of states (80 atoms, 63 k-points, 240-point k-mesh for the density of states): 10 min on 16 vCPUs (Intel Xeon)."]}}